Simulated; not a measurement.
{"formula": "Y6BiAs3S2", "space_group": "C2/m", "property": "relaxed structure and formation energy", "method": {"name": "r²SCAN", "program": "dft", "known_error": "On compounds other than oxides and halides in our tests, it missed measured formation enthalpies by 0.06 eV per atom and volumes by 1.6% on average. Its competing phases and elements may have used any of our builds. Put on one zero, their energies agreed within 0.13 meV per atom in nine of ten, but about one magnetic run in fifty ended in another state."}, "notes": ["A learned potential took the relaxation's first steps, and DFT finished it. No distortion of lower symmetry was looked for, except any that an order of spins or orbitals brings, so the crystal may be unstable against one.", "The values with spin–orbit coupling rest on a further run, with no atom moved. All the others leave it out.", "The hull is built from a list of measured and predicted phases of these elements, in the same method. Most of those were relaxed by a learned potential and then loosely by DFT, which in a few left the potential's cell as it was.", "In our tests the cohesive energies of 22 transition metals missed by 0.4 eV per atom on average, and a compound carries its elements' errors in proportion.", "Without spin–orbit coupling, which lowers free atoms of Tl, Pb, Bi and Po, the cohesive energy is too high.", "The states at the Fermi level are averaged over about 0.1 eV.", "A label such as Y1 counts that element's sites, in the structure's order.", "Our list of phases has no other structure of this formula, so none was compared."], "structure": {"cell": {"a": 17.929, "b": 4.115, "c": 8.257, "beta": 103.33}, "sites": [["Y", "4i", 0.1672, 0, 0.5847], ["Y", "4i", 0.1737, 0, 0.0852], ["Y", "4i", 0.4988, 0, 0.7325], ["Bi", "2a", 0, 0, 0], ["As", "2c", 0, 0, 0.5], ["As", "4i", 0.3347, 0, 0.1698], ["S", "4i", 0.3301, 0, 0.662]], "relaxed_in": "r²SCAN", "before_relaxation": {"source": "a calculated one from the Alexandria database", "space_group": "C2/m", "cell": {"a": 17.958, "b": 4.13, "c": 8.276, "beta": 103.25}, "sites": [["Y", "4i", 0.1675, 0, 0.5849], ["Y", "4i", 0.1744, 0, 0.0868], ["Y", "4i", 0.4977, 0, 0.7311], ["Bi", "2a", 0, 0, 0], ["As", "2c", 0, 0, 0.5], ["As", "4i", 0.3356, 0, 0.1693], ["S", "4i", 0.3301, 0, 0.6617]]}}, "values": {"formation_energy_eV_per_atom": -1.834, "energy_above_hull_meV_per_atom": 50, "cohesive_energy_eV_per_atom": 5.29, "band_gap_eV": 0.0, "states_at_fermi_level_per_eV_per_atom": 0.28, "unenhanced_sommerfeld_coefficient_mJ_per_K2_per_mol_of_atoms": 0.65, "density_g_per_cm3": 5.78, "volume_Å3_per_atom": 24.7, "magnetic_order": "none", "formation_energy_with_spin_orbit_eV_per_atom": -1.832, "band_gap_with_spin_orbit_eV": 0.0, "states_at_fermi_level_with_spin_orbit_per_eV_per_atom": 0.28, "dimensions_of_bonding": 3, "is_polar": false, "nearest_neighbours_Å": {"Y–As": 2.81, "Y–S": 2.84, "Y–Bi": 3.02}, "neighbours": {"Y1": "3 S (1 at 2.84 and 2 at 2.90 Å) and 3 As (2 at 2.89 and 1 at 2.92 Å) [YS₃As₃ octahedron]", "Y2": "3 As (1 at 2.81 and 2 at 2.92 Å), 2 S at 2.94 Å and 1 Bi at 3.03 Å", "Y3": "3 As (2 at 2.82 and 1 at 2.91 Å), 1 S at 2.95 Å and 2 Bi at 3.02 Å [YAs₃S, with angles of 91, 92, 94 and 175°]", "Bi": "6 Y (4 at 3.02 and 2 at 3.03 Å) [octahedron, angles 86 to 94°]", "As1": "6 Y (4 at 2.82 and 2 at 2.92 Å)", "As2": "6 Y at 2.81 to 2.92 Å", "S": "6 Y at 2.84 to 2.95 Å"}, "shortest_distances_of_other_pairs_Å": {"Y–Y": 3.85}, "lowest_mixture_of_other_formulas": [{"formula": "Y3As2S", "space_group": "Immm", "share_of_atoms": 0.667, "formation_energy_eV_per_atom": -2.009, "structure_is_from": "Alexandria"}, {"formula": "YBi", "space_group": "Fm-3m", "share_of_atoms": 0.167, "formation_energy_eV_per_atom": -1.128, "structure_is_from": "the Materials Project"}, {"formula": "Y3AsS2", "space_group": "Immm", "share_of_atoms": 0.167, "formation_energy_eV_per_atom": -2.14, "structure_is_from": "Alexandria"}], "energy_above_that_mixture_meV_per_atom": 50}, "notes_on_the_results": {"notes": ["Through its 3 As and 3 S, Y1 shares edges with 12 Y, and corners with 6 Y (Y–S/As–Y 176 to 180°). Through its 3 As and 2 S, Y2 shares edges with 8 Y, and corners with 9 Y (Y–S/As–Y 93 to 179°). Through its 3 As and 1 S, Y3 shares edges with 5 Y, and corners with 10 Y (Y–As/S–Y 93 to 180°). That count leaves out Bi.", "The formation energy is relative to hcp Y (ferromagnetic in r²SCAN, unlike the real metal; the moments lower that metal by about 40 meV per Y atom), rhombohedral Bi, black As (not its usual form) and orthorhombic S₈.", "No lower state came from starting with parallel spins."]}, "run_times": {"relaxation_and_ground_state": ["The learned potential PET-MAD, first guess at the structure, which DFT may not use (12 atoms): 12 s on 4 vCPUs (AMD EPYC).", "r²SCAN single point, 2 runs (12 atoms): 16 s (36 k-points, spin-polarised) and 16 s (135 k-points, light settings) on 4 vCPUs (AMD EPYC).", "r²SCAN single point, 3 runs (12 atoms): from 11 s (135 k-points, spin-polarised, light settings) to 13 s (288 k-points) on 16 vCPUs (AMD EPYC), summing to 36 s.", "r²SCAN relaxation (12 atoms, 162 k-points, 4 steps): 14 s on 16 vCPUs (AMD EPYC).", "r²SCAN single point with band energies (12 atoms, 160 k-points, bands at 225 k-points): 20 s on 16 vCPUs (AMD EPYC).", "r²SCAN single point with density of states (12 atoms, 80 k-points, 640-point k-mesh for the density of states): 14 s on 16 vCPUs (AMD EPYC).", "r²SCAN+SOC single point with density of states (12 atoms, 80 k-points, 640-point k-mesh for the density of states): 56 s on 16 vCPUs (AMD EPYC).", "Together these used 40 vCPU-minutes."]}}